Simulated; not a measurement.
{"formula": "Ba3Cu2Sb4", "space_group": "C2/m", "property": "band gap", "method": {"name": "HSE06, without phonons or spin–orbit coupling, but for the values that name the coupling", "program": "dft", "known_error": "In our tests HSE06 closed several narrow gaps, of up to 0.3 eV, and an optical one of 0.75 eV. A zero can also be false where the real crystal has a lower symmetry."}, "values": {"band_gap_eV": 0.0, "band_gap_with_spin_orbit_eV": 0.0}, "structure": {"cell": {"a": 17.814, "b": 4.592, "c": 7.736, "beta": 112.99}, "sites": [["Ba", "2a", 0, 0, 0], ["Ba", "4i", 0.1465, 0, 0.6037], ["Cu", "4i", 0.3403, 0, 0.0512], ["Sb", "4i", 0.2066, 0, 0.1276], ["Sb", "4i", 0.4904, 0, 0.3123]], "relaxed_in": "r²SCAN+rVV10", "starting_structure": "a calculated one from the Open Quantum Materials Database"}, "ground_state": {"method": "r²SCAN+rVV10", "program": "dft", "energy_above_hull_meV_per_atom": 89, "band_gap_eV": 0.0, "band_gap_with_spin_orbit_eV": 0.0, "magnetic_order": "none"}, "notes_on_the_results": {"notes": ["When HSE06 is made self-consistent with spin–orbit coupling, there is still no gap.", "The remaining notes are on the crystal's structure and ground state.", "Another structure of this formula, one from Alexandria in space group C2/m too but with its atoms arranged differently, lies 50 meV per atom below the crystal."]}, "run_times": {"this_property": ["HSE06 single point with band energies (9 atoms, 72 k-points, bands at 10 k-points): 83 s on 16 vCPUs (Intel Xeon).", "r²SCAN+SOC single point with band energies (9 atoms, 96 k-points, with a search for the band edges over many further k-points): 51 s on 16 vCPUs (Intel Xeon).", "HSE06+SOC single point with band energies (9 atoms, 72 k-points, bands at 2 k-points): 7.7 min on 32 vCPUs (Intel Xeon).", "r²SCAN single point (9 atoms, 36 k-points): 18 s on 4 vCPUs (Intel Xeon).", "r²SCAN single point (9 atoms, 405 k-points): 23 s on 16 vCPUs (Intel Xeon).", "r²SCAN single point with band energies (9 atoms, 160 k-points, bands at 214 k-points): 23 s on 16 vCPUs (Intel Xeon).", "Together these used 4.9 vCPU-hours."]}}